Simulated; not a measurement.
{"series": "A free film of polar orthorhombic (Pca2₁) ZrO2 with (010) faces, at its crystal's own lattice, with 2 × (O replaced by 2 F) on each face of the cell", "what_changes": "the thickness", "about": "These values are gathered from the members' own records, and the series may have further members that aren't given here. A pair of members is compared in the methods that have both. The methods disagree on it if two put it in opposite orders, each by more than any stated margin, and it's otherwise too close to tell if one is within that margin. Signs are counted likewise. A percentage is null where the mean size is within the margin. Agreement between methods doesn't show that they're right.", "quantities": [{"quantity": "the mean surface energy of its two faces, against free HF and H2O at 0 K, in J/m²", "methods_and_checks": ["Single points, in VASP unless another code is named, on r²SCAN+rVV10 structures that the learned potential PET-MAD searched, at 0 K with static nuclei. One-shot HSE06 is HSE06's energy and levels on r²SCAN+rVV10's orbitals, without self-consistency. It hasn't been checked against measurements. A search with twice the effort, from another seed, found a lower form, by over 0.02 J/m², in 3 of 34 films with an ending or moved ions that keep their phase. The largest gain was 0.09 J/m², or 8% of their mean surface energy. The records give the forms so found, but a film with no such start may have missed as much."], "members": [{"member": "2 layers", "note": "A film that we count as having left this phase is 0.13 J/m² lower in r²SCAN+rVV10. Any faces with which it leaves its phase are passed over, so its faces needn't be those that it has at other thicknesses. It lies on another cut of the crystal than the one that breaks the fewest bonds, on which it ended higher or left its phase. Like films may lie on either cut, and a difference between them can be mainly due to that. The bare film that its change counts from lies on another cut of the crystal, so that change includes rearranging the film from one cut to the other. The bare film that its change counts from is only metastable, 0.40 J/m² over one that has left the phase, in r²SCAN+rVV10. It's so thin that its middle lacks one of the crystal's sorts of anion, so our marks don't show whether it keeps the crystal's polarisation, and no shift is given.", "r²SCAN+rVV10": -1.309, "r²SCAN": -1.43, "PBEsol": -1.183, "LDA": -1.336, "one-shot HSE06": -1.285, "HSE06": -1.29}, {"member": "4 layers", "note": "It lies on another cut of the crystal than the one that breaks the fewest bonds, on which it ended higher or left its phase. Like films may lie on either cut, and a difference between them can be mainly due to that. The bare film that its change counts from lies on another cut of the crystal, so that change includes rearranging the film from one cut to the other. The bare film that its change counts from is only metastable, 0.32 J/m² over one that has left the phase, in r²SCAN+rVV10.", "r²SCAN+rVV10": -1.312, "r²SCAN": -1.448, "PBEsol": -1.201, "LDA": -1.357, "one-shot HSE06": -1.306, "HSE06": -1.311}, {"member": "6 layers", "note": "It lies on another cut of the crystal than the one that breaks the fewest bonds, on which it ended higher or left its phase. Like films may lie on either cut, and a difference between them can be mainly due to that. The bare film that its change counts from lies on another cut of the crystal, so that change includes rearranging the film from one cut to the other. The bare film that its change counts from is only metastable, 0.37 J/m² over one that has left the phase, in r²SCAN+rVV10.", "r²SCAN+rVV10": -1.31, "r²SCAN": -1.449, "PBEsol": -1.201, "LDA": -1.354, "one-shot HSE06": -1.306, "HSE06": -1.311}, {"member": "8 layers", "note": "It lies on another cut of the crystal than the one that breaks the fewest bonds, on which it ended higher or left its phase. Like films may lie on either cut, and a difference between them can be mainly due to that. The bare film that its change counts from lies on another cut of the crystal, so that change includes rearranging the film from one cut to the other. The bare film that its change counts from is only metastable, 0.12 J/m² over one that has left the phase, in r²SCAN+rVV10.", "r²SCAN+rVV10": -1.31, "r²SCAN": -1.45, "PBEsol": -1.202, "LDA": -1.357, "one-shot HSE06": -1.308, "HSE06": -1.313}], "agreement": {"margin": 0.02, "all methods": {"on_each_member's_sign": {"agree": 4, "disagree": 0}, "on_each_pair's_order": {"agree": 0, "disagree": 0, "too_close_to_tell": 6}}, "r²SCAN against r²SCAN+rVV10": {"on_each_member's_sign": {"agree": 4, "disagree": 0}, "on_each_pair's_order": {"agree": 0, "disagree": 0, "too_close_to_tell": 6}, "mean_difference": -0.134, "mean_absolute_difference_as_percent_of_the_mean_size": 10.2, "mean_absolute_difference_in_changes_between_members_as_percent_of_their_mean_size": null}, "PBEsol against r²SCAN+rVV10": {"on_each_member's_sign": {"agree": 4, "disagree": 0}, "on_each_pair's_order": {"agree": 0, "disagree": 0, "too_close_to_tell": 6}, "mean_difference": 0.113, "mean_absolute_difference_as_percent_of_the_mean_size": 8.7, "mean_absolute_difference_in_changes_between_members_as_percent_of_their_mean_size": null}, "LDA against r²SCAN+rVV10": {"on_each_member's_sign": {"agree": 4, "disagree": 0}, "on_each_pair's_order": {"agree": 0, "disagree": 0, "too_close_to_tell": 6}, "mean_difference": -0.0408, "mean_absolute_difference_as_percent_of_the_mean_size": 3.1, "mean_absolute_difference_in_changes_between_members_as_percent_of_their_mean_size": null}, "one-shot HSE06 against r²SCAN+rVV10": {"on_each_member's_sign": {"agree": 4, "disagree": 0}, "on_each_pair's_order": {"agree": 0, "disagree": 0, "too_close_to_tell": 6}, "mean_difference": 0.009, "mean_absolute_difference_as_percent_of_the_mean_size": 0.7, "mean_absolute_difference_in_changes_between_members_as_percent_of_their_mean_size": null}, "HSE06 against r²SCAN+rVV10": {"on_each_member's_sign": {"agree": 4, "disagree": 0}, "on_each_pair's_order": {"agree": 0, "disagree": 0, "too_close_to_tell": 6}, "mean_difference": 0.004, "mean_absolute_difference_as_percent_of_the_mean_size": 0.5, "mean_absolute_difference_in_changes_between_members_as_percent_of_their_mean_size": null}}}, {"quantity": "the film's energy over the compound's usual crystal, against free HF and H2O at 0 K, in meV per cation", "methods_and_checks": ["Single points, in VASP unless another code is named, on r²SCAN+rVV10 structures that the learned potential PET-MAD searched, at 0 K with static nuclei. One-shot HSE06 is HSE06's energy and levels on r²SCAN+rVV10's orbitals, without self-consistency. It hasn't been checked against measurements. A search with twice the effort, from another seed, found a lower form, by over 0.02 J/m², in 3 of 34 films with an ending or moved ions that keep their phase. The largest gain was 0.09 J/m², or 8% of their mean surface energy. The records give the forms so found, but a film with no such start may have missed as much."], "members": [{"member": "2 layers", "note": "A film that we count as having left this phase is 0.13 J/m² lower in r²SCAN+rVV10. Any faces with which it leaves its phase are passed over, so its faces needn't be those that it has at other thicknesses. It lies on another cut of the crystal than the one that breaks the fewest bonds, on which it ended higher or left its phase. Like films may lie on either cut, and a difference between them can be mainly due to that. The bare film that its change counts from lies on another cut of the crystal, so that change includes rearranging the film from one cut to the other. The bare film that its change counts from is only metastable, 0.40 J/m² over one that has left the phase, in r²SCAN+rVV10. It's so thin that its middle lacks one of the crystal's sorts of anion, so our marks don't show whether it keeps the crystal's polarisation, and no shift is given.", "r²SCAN+rVV10": -1060.2, "r²SCAN": -1147.0, "PBEsol": -937.6, "LDA": -1077.8, "one-shot HSE06": -1012.9, "HSE06": -1016.6}, {"member": "4 layers", "note": "It lies on another cut of the crystal than the one that breaks the fewest bonds, on which it ended higher or left its phase. Like films may lie on either cut, and a difference between them can be mainly due to that. The bare film that its change counts from lies on another cut of the crystal, so that change includes rearranging the film from one cut to the other. The bare film that its change counts from is only metastable, 0.32 J/m² over one that has left the phase, in r²SCAN+rVV10.", "r²SCAN+rVV10": -514.1, "r²SCAN": -555.8, "PBEsol": -450.3, "LDA": -527.6, "one-shot HSE06": -484.1, "HSE06": -485.8}, {"member": "6 layers", "note": "It lies on another cut of the crystal than the one that breaks the fewest bonds, on which it ended higher or left its phase. Like films may lie on either cut, and a difference between them can be mainly due to that. The bare film that its change counts from lies on another cut of the crystal, so that change includes rearranging the film from one cut to the other. The bare film that its change counts from is only metastable, 0.37 J/m² over one that has left the phase, in r²SCAN+rVV10.", "r²SCAN+rVV10": -330.5, "r²SCAN": -354.3, "PBEsol": -282.6, "LDA": -337.6, "one-shot HSE06": -302.0, "HSE06": -303.0}, {"member": "8 layers", "note": "It lies on another cut of the crystal than the one that breaks the fewest bonds, on which it ended higher or left its phase. Like films may lie on either cut, and a difference between them can be mainly due to that. The bare film that its change counts from lies on another cut of the crystal, so that change includes rearranging the film from one cut to the other. The bare film that its change counts from is only metastable, 0.12 J/m² over one that has left the phase, in r²SCAN+rVV10.", "r²SCAN+rVV10": -239.3, "r²SCAN": -253.5, "PBEsol": -199.2, "LDA": -243.7, "one-shot HSE06": -211.2, "HSE06": -212.0}], "agreement": {"margin": 3.0, "all methods": {"on_each_member's_sign": {"agree": 4, "disagree": 0}, "on_each_pair's_order": {"agree": 6, "disagree": 0}}, "r²SCAN against r²SCAN+rVV10": {"on_each_member's_sign": {"agree": 4, "disagree": 0}, "on_each_pair's_order": {"agree": 6, "disagree": 0}, "mean_difference": -41.6, "mean_absolute_difference_as_percent_of_the_mean_size": 7.8, "mean_absolute_difference_in_changes_between_members_as_percent_of_their_mean_size": 8.9}, "PBEsol against r²SCAN+rVV10": {"on_each_member's_sign": {"agree": 4, "disagree": 0}, "on_each_pair's_order": {"agree": 6, "disagree": 0}, "mean_difference": 68.6, "mean_absolute_difference_as_percent_of_the_mean_size": 12.8, "mean_absolute_difference_in_changes_between_members_as_percent_of_their_mean_size": 10.0}, "LDA against r²SCAN+rVV10": {"on_each_member's_sign": {"agree": 4, "disagree": 0}, "on_each_pair's_order": {"agree": 6, "disagree": 0}, "mean_difference": -10.6, "mean_absolute_difference_as_percent_of_the_mean_size": 2.0, "mean_absolute_difference_in_changes_between_members_as_percent_of_their_mean_size": 1.7}, "one-shot HSE06 against r²SCAN+rVV10": {"on_each_member's_sign": {"agree": 4, "disagree": 0}, "on_each_pair's_order": {"agree": 6, "disagree": 0}, "mean_difference": 33.5, "mean_absolute_difference_as_percent_of_the_mean_size": 6.2, "mean_absolute_difference_in_changes_between_members_as_percent_of_their_mean_size": 2.2}, "HSE06 against r²SCAN+rVV10": {"on_each_member's_sign": {"agree": 4, "disagree": 0}, "on_each_pair's_order": {"agree": 6, "disagree": 0}, "mean_difference": 31.7, "mean_absolute_difference_as_percent_of_the_mean_size": 5.9, "mean_absolute_difference_in_changes_between_members_as_percent_of_their_mean_size": 1.9}}}, {"quantity": "the film's gap, in eV", "methods_and_checks": ["Single points, in VASP unless another code is named, on r²SCAN+rVV10 structures that the learned potential PET-MAD searched, at 0 K with static nuclei. One-shot HSE06 is HSE06's energy and levels on r²SCAN+rVV10's orbitals, without self-consistency. The crystals' ionisation energies in HSE06, one-shot or self-consistent, against 9 from photoemission on oxides and GaN: 7% off on average (our mark is 10%), and 3 are too large in size; the changes between them are 71% off (mark 50%), and 24 of 27 go the right way. This missed our marks. A search with twice the effort, from another seed, found a lower form, by over 0.02 J/m², in 3 of 34 films with an ending or moved ions that keep their phase. The largest gain was 0.09 J/m², or 8% of their mean surface energy. The records give the forms so found, but a film with no such start may have missed as much. One-shot gaps are wider than self-consistent ones by 10% in TiO2, 32% in CeO2, and within 5% of them in our other compounds that had both."], "members": [{"member": "2 layers", "note": "A film that we count as having left this phase is 0.13 J/m² lower in r²SCAN+rVV10. Any faces with which it leaves its phase are passed over, so its faces needn't be those that it has at other thicknesses. It lies on another cut of the crystal than the one that breaks the fewest bonds, on which it ended higher or left its phase. Like films may lie on either cut, and a difference between them can be mainly due to that. The bare film that its change counts from lies on another cut of the crystal, so that change includes rearranging the film from one cut to the other. The bare film that its change counts from is only metastable, 0.40 J/m² over one that has left the phase, in r²SCAN+rVV10. It's so thin that its middle lacks one of the crystal's sorts of anion, so our marks don't show whether it keeps the crystal's polarisation, and no shift is given.", "r²SCAN+rVV10": 4.72, "one-shot HSE06": 6.06, "HSE06": 5.95}, {"member": "4 layers", "note": "It lies on another cut of the crystal than the one that breaks the fewest bonds, on which it ended higher or left its phase. Like films may lie on either cut, and a difference between them can be mainly due to that. The bare film that its change counts from lies on another cut of the crystal, so that change includes rearranging the film from one cut to the other. The bare film that its change counts from is only metastable, 0.32 J/m² over one that has left the phase, in r²SCAN+rVV10.", "r²SCAN+rVV10": 4.53, "one-shot HSE06": 5.81, "HSE06": 5.7}, {"member": "6 layers", "note": "It lies on another cut of the crystal than the one that breaks the fewest bonds, on which it ended higher or left its phase. Like films may lie on either cut, and a difference between them can be mainly due to that. The bare film that its change counts from lies on another cut of the crystal, so that change includes rearranging the film from one cut to the other. The bare film that its change counts from is only metastable, 0.37 J/m² over one that has left the phase, in r²SCAN+rVV10.", "r²SCAN+rVV10": 4.46, "one-shot HSE06": 5.72, "HSE06": 5.61}, {"member": "8 layers", "note": "It lies on another cut of the crystal than the one that breaks the fewest bonds, on which it ended higher or left its phase. Like films may lie on either cut, and a difference between them can be mainly due to that. The bare film that its change counts from lies on another cut of the crystal, so that change includes rearranging the film from one cut to the other. The bare film that its change counts from is only metastable, 0.12 J/m² over one that has left the phase, in r²SCAN+rVV10.", "r²SCAN+rVV10": 4.43, "one-shot HSE06": 5.68, "HSE06": 5.57}], "agreement": {"margin": 0.05, "all methods": {"on_each_member's_sign": {"agree": 4, "disagree": 0}, "on_each_pair's_order": {"agree": 5, "disagree": 0, "too_close_to_tell": 1}}, "one-shot HSE06 against r²SCAN+rVV10": {"on_each_member's_sign": {"agree": 4, "disagree": 0}, "on_each_pair's_order": {"agree": 5, "disagree": 0, "too_close_to_tell": 1}, "mean_difference": 1.28, "mean_absolute_difference_as_percent_of_the_mean_size": 28.3, "mean_absolute_difference_in_changes_between_members_as_percent_of_their_mean_size": 30.9}, "HSE06 against r²SCAN+rVV10": {"on_each_member's_sign": {"agree": 4, "disagree": 0}, "on_each_pair's_order": {"agree": 5, "disagree": 0, "too_close_to_tell": 1}, "mean_difference": 1.17, "mean_absolute_difference_as_percent_of_the_mean_size": 25.9, "mean_absolute_difference_in_changes_between_members_as_percent_of_their_mean_size": 30.9}}}, {"quantity": "the crystal's ionisation energy through the film's faces, as their mean, in eV", "methods_and_checks": ["Single points, in VASP unless another code is named, on r²SCAN+rVV10 structures that the learned potential PET-MAD searched, at 0 K with static nuclei. One-shot HSE06 is HSE06's energy and levels on r²SCAN+rVV10's orbitals, without self-consistency. The crystals' ionisation energies in HSE06, one-shot or self-consistent, against 9 from photoemission on oxides and GaN: 7% off on average (our mark is 10%), and 3 are too large in size; the changes between them are 71% off (mark 50%), and 24 of 27 go the right way. This missed our marks. A search with twice the effort, from another seed, found a lower form, by over 0.02 J/m², in 3 of 34 films with an ending or moved ions that keep their phase. The largest gain was 0.09 J/m², or 8% of their mean surface energy. The records give the forms so found, but a film with no such start may have missed as much. One-shot gaps are wider than self-consistent ones by 10% in TiO2, 32% in CeO2, and within 5% of them in our other compounds that had both."], "members": [{"member": "2 layers", "note": "A film that we count as having left this phase is 0.13 J/m² lower in r²SCAN+rVV10. Any faces with which it leaves its phase are passed over, so its faces needn't be those that it has at other thicknesses. It lies on another cut of the crystal than the one that breaks the fewest bonds, on which it ended higher or left its phase. Like films may lie on either cut, and a difference between them can be mainly due to that. The bare film that its change counts from lies on another cut of the crystal, so that change includes rearranging the film from one cut to the other. The bare film that its change counts from is only metastable, 0.40 J/m² over one that has left the phase, in r²SCAN+rVV10. It's so thin that its middle lacks one of the crystal's sorts of anion, so our marks don't show whether it keeps the crystal's polarisation, and no shift is given.", "r²SCAN+rVV10": 8.63, "one-shot HSE06": 9.38, "HSE06": 9.44}, {"member": "4 layers", "note": "It lies on another cut of the crystal than the one that breaks the fewest bonds, on which it ended higher or left its phase. Like films may lie on either cut, and a difference between them can be mainly due to that. The bare film that its change counts from lies on another cut of the crystal, so that change includes rearranging the film from one cut to the other. The bare film that its change counts from is only metastable, 0.32 J/m² over one that has left the phase, in r²SCAN+rVV10.", "r²SCAN+rVV10": 8.16, "one-shot HSE06": 8.91, "HSE06": 8.96}, {"member": "6 layers", "note": "It lies on another cut of the crystal than the one that breaks the fewest bonds, on which it ended higher or left its phase. Like films may lie on either cut, and a difference between them can be mainly due to that. The bare film that its change counts from lies on another cut of the crystal, so that change includes rearranging the film from one cut to the other. The bare film that its change counts from is only metastable, 0.37 J/m² over one that has left the phase, in r²SCAN+rVV10.", "r²SCAN+rVV10": 8.08, "one-shot HSE06": 8.83, "HSE06": 8.88}, {"member": "8 layers", "note": "It lies on another cut of the crystal than the one that breaks the fewest bonds, on which it ended higher or left its phase. Like films may lie on either cut, and a difference between them can be mainly due to that. The bare film that its change counts from lies on another cut of the crystal, so that change includes rearranging the film from one cut to the other. The bare film that its change counts from is only metastable, 0.12 J/m² over one that has left the phase, in r²SCAN+rVV10.", "r²SCAN+rVV10": 8.09, "one-shot HSE06": 8.84, "HSE06": 8.88}], "agreement": {"margin": 0.05, "all methods": {"on_each_member's_sign": {"agree": 4, "disagree": 0}, "on_each_pair's_order": {"agree": 5, "disagree": 0, "too_close_to_tell": 1}}, "one-shot HSE06 against r²SCAN+rVV10": {"on_each_member's_sign": {"agree": 4, "disagree": 0}, "on_each_pair's_order": {"agree": 5, "disagree": 0, "too_close_to_tell": 1}, "mean_difference": 0.75, "mean_absolute_difference_as_percent_of_the_mean_size": 9.1, "mean_absolute_difference_in_changes_between_members_as_percent_of_their_mean_size": 0.0}, "HSE06 against r²SCAN+rVV10": {"on_each_member's_sign": {"agree": 4, "disagree": 0}, "on_each_pair's_order": {"agree": 5, "disagree": 0, "too_close_to_tell": 1}, "mean_difference": 0.8, "mean_absolute_difference_as_percent_of_the_mean_size": 9.7, "mean_absolute_difference_in_changes_between_members_as_percent_of_their_mean_size": 3.5}}}, {"quantity": "the energy of the change from the bare film, against free HF and H2O at 0 K, in eV for each (O replaced by 2 F)", "methods_and_checks": ["Single points, in VASP unless another code is named, on r²SCAN+rVV10 structures that the learned potential PET-MAD searched, at 0 K with static nuclei. One-shot HSE06 is HSE06's energy and levels on r²SCAN+rVV10's orbitals, without self-consistency. It hasn't been checked against measurements. A search with twice the effort, from another seed, found a lower form, by over 0.02 J/m², in 3 of 34 films with an ending or moved ions that keep their phase. The largest gain was 0.09 J/m², or 8% of their mean surface energy. The records give the forms so found, but a film with no such start may have missed as much."], "members": [{"member": "2 layers", "note": "A film that we count as having left this phase is 0.13 J/m² lower in r²SCAN+rVV10. Any faces with which it leaves its phase are passed over, so its faces needn't be those that it has at other thicknesses. It lies on another cut of the crystal than the one that breaks the fewest bonds, on which it ended higher or left its phase. Like films may lie on either cut, and a difference between them can be mainly due to that. The bare film that its change counts from lies on another cut of the crystal, so that change includes rearranging the film from one cut to the other. The bare film that its change counts from is only metastable, 0.40 J/m² over one that has left the phase, in r²SCAN+rVV10. It's so thin that its middle lacks one of the crystal's sorts of anion, so our marks don't show whether it keeps the crystal's polarisation, and no shift is given.", "r²SCAN+rVV10": -2.73, "r²SCAN": -2.649, "PBEsol": -2.311, "LDA": -2.623, "one-shot HSE06": -2.418, "HSE06": -2.42}, {"member": "4 layers", "note": "It lies on another cut of the crystal than the one that breaks the fewest bonds, on which it ended higher or left its phase. Like films may lie on either cut, and a difference between them can be mainly due to that. The bare film that its change counts from lies on another cut of the crystal, so that change includes rearranging the film from one cut to the other. The bare film that its change counts from is only metastable, 0.32 J/m² over one that has left the phase, in r²SCAN+rVV10.", "r²SCAN+rVV10": -2.832, "r²SCAN": -2.755, "PBEsol": -2.42, "LDA": -2.734, "one-shot HSE06": -2.539, "HSE06": -2.54}, {"member": "6 layers", "note": "It lies on another cut of the crystal than the one that breaks the fewest bonds, on which it ended higher or left its phase. Like films may lie on either cut, and a difference between them can be mainly due to that. The bare film that its change counts from lies on another cut of the crystal, so that change includes rearranging the film from one cut to the other. The bare film that its change counts from is only metastable, 0.37 J/m² over one that has left the phase, in r²SCAN+rVV10.", "r²SCAN+rVV10": -2.847, "r²SCAN": -2.771, "PBEsol": -2.435, "LDA": -2.747, "one-shot HSE06": -2.556, "HSE06": -2.558}, {"member": "8 layers", "note": "It lies on another cut of the crystal than the one that breaks the fewest bonds, on which it ended higher or left its phase. Like films may lie on either cut, and a difference between them can be mainly due to that. The bare film that its change counts from lies on another cut of the crystal, so that change includes rearranging the film from one cut to the other. The bare film that its change counts from is only metastable, 0.12 J/m² over one that has left the phase, in r²SCAN+rVV10.", "r²SCAN+rVV10": -2.848, "r²SCAN": -2.772, "PBEsol": -2.436, "LDA": -2.749, "one-shot HSE06": -2.558, "HSE06": -2.56}], "agreement": {"margin": 0.03, "all methods": {"on_each_member's_sign": {"agree": 4, "disagree": 0}, "on_each_pair's_order": {"agree": 3, "disagree": 0, "too_close_to_tell": 3}}, "r²SCAN against r²SCAN+rVV10": {"on_each_member's_sign": {"agree": 4, "disagree": 0}, "on_each_pair's_order": {"agree": 3, "disagree": 0, "too_close_to_tell": 3}, "mean_difference": 0.0775, "mean_absolute_difference_as_percent_of_the_mean_size": 2.8, "mean_absolute_difference_in_changes_between_members_as_percent_of_their_mean_size": 4.3}, "PBEsol against r²SCAN+rVV10": {"on_each_member's_sign": {"agree": 4, "disagree": 0}, "on_each_pair's_order": {"agree": 3, "disagree": 0, "too_close_to_tell": 3}, "mean_difference": 0.414, "mean_absolute_difference_as_percent_of_the_mean_size": 14.7, "mean_absolute_difference_in_changes_between_members_as_percent_of_their_mean_size": 5.7}, "LDA against r²SCAN+rVV10": {"on_each_member's_sign": {"agree": 4, "disagree": 0}, "on_each_pair's_order": {"agree": 3, "disagree": 0, "too_close_to_tell": 3}, "mean_difference": 0.101, "mean_absolute_difference_as_percent_of_the_mean_size": 3.6, "mean_absolute_difference_in_changes_between_members_as_percent_of_their_mean_size": 7.6}, "one-shot HSE06 against r²SCAN+rVV10": {"on_each_member's_sign": {"agree": 4, "disagree": 0}, "on_each_pair's_order": {"agree": 3, "disagree": 0, "too_close_to_tell": 3}, "mean_difference": 0.296, "mean_absolute_difference_as_percent_of_the_mean_size": 10.5, "mean_absolute_difference_in_changes_between_members_as_percent_of_their_mean_size": 18.4}, "HSE06 against r²SCAN+rVV10": {"on_each_member's_sign": {"agree": 4, "disagree": 0}, "on_each_pair's_order": {"agree": 3, "disagree": 0, "too_close_to_tell": 3}, "mean_difference": 0.295, "mean_absolute_difference_as_percent_of_the_mean_size": 10.5, "mean_absolute_difference_in_changes_between_members_as_percent_of_their_mean_size": 18.7}}}, {"quantity": "the mean surface stress, in N/m", "methods_and_checks": ["Single points, in VASP unless another code is named, on r²SCAN+rVV10 structures that the learned potential PET-MAD searched, at 0 K with static nuclei. One-shot HSE06 is HSE06's energy and levels on r²SCAN+rVV10's orbitals, without self-consistency. It hasn't been checked against measurements. A search with twice the effort, from another seed, found a lower form, by over 0.02 J/m², in 3 of 34 films with an ending or moved ions that keep their phase. The largest gain was 0.09 J/m², or 8% of their mean surface energy. The records give the forms so found, but a film with no such start may have missed as much."], "members": [{"member": "2 layers", "note": "A film that we count as having left this phase is 0.13 J/m² lower in r²SCAN+rVV10. Any faces with which it leaves its phase are passed over, so its faces needn't be those that it has at other thicknesses. It lies on another cut of the crystal than the one that breaks the fewest bonds, on which it ended higher or left its phase. Like films may lie on either cut, and a difference between them can be mainly due to that. The bare film that its change counts from lies on another cut of the crystal, so that change includes rearranging the film from one cut to the other. The bare film that its change counts from is only metastable, 0.40 J/m² over one that has left the phase, in r²SCAN+rVV10. It's so thin that its middle lacks one of the crystal's sorts of anion, so our marks don't show whether it keeps the crystal's polarisation, and no shift is given.", "r²SCAN+rVV10": 0.87}, {"member": "4 layers", "note": "It lies on another cut of the crystal than the one that breaks the fewest bonds, on which it ended higher or left its phase. Like films may lie on either cut, and a difference between them can be mainly due to that. The bare film that its change counts from lies on another cut of the crystal, so that change includes rearranging the film from one cut to the other. The bare film that its change counts from is only metastable, 0.32 J/m² over one that has left the phase, in r²SCAN+rVV10.", "r²SCAN+rVV10": 0.61}, {"member": "6 layers", "note": "It lies on another cut of the crystal than the one that breaks the fewest bonds, on which it ended higher or left its phase. Like films may lie on either cut, and a difference between them can be mainly due to that. The bare film that its change counts from lies on another cut of the crystal, so that change includes rearranging the film from one cut to the other. The bare film that its change counts from is only metastable, 0.37 J/m² over one that has left the phase, in r²SCAN+rVV10.", "r²SCAN+rVV10": 0.66}, {"member": "8 layers", "note": "It lies on another cut of the crystal than the one that breaks the fewest bonds, on which it ended higher or left its phase. Like films may lie on either cut, and a difference between them can be mainly due to that. The bare film that its change counts from lies on another cut of the crystal, so that change includes rearranging the film from one cut to the other. The bare film that its change counts from is only metastable, 0.12 J/m² over one that has left the phase, in r²SCAN+rVV10.", "r²SCAN+rVV10": 0.63}]}, {"quantity": "the polar shift in the film's middle, as a percentage of the crystal's", "methods_and_checks": ["Single points, in VASP unless another code is named, on r²SCAN+rVV10 structures that the learned potential PET-MAD searched, at 0 K with static nuclei. One-shot HSE06 is HSE06's energy and levels on r²SCAN+rVV10's orbitals, without self-consistency. It hasn't been checked against measurements. A search with twice the effort, from another seed, found a lower form, by over 0.02 J/m², in 3 of 34 films with an ending or moved ions that keep their phase. The largest gain was 0.09 J/m², or 8% of their mean surface energy. The records give the forms so found, but a film with no such start may have missed as much."], "members": [{"member": "2 layers", "note": "A film that we count as having left this phase is 0.13 J/m² lower in r²SCAN+rVV10. Any faces with which it leaves its phase are passed over, so its faces needn't be those that it has at other thicknesses. It lies on another cut of the crystal than the one that breaks the fewest bonds, on which it ended higher or left its phase. Like films may lie on either cut, and a difference between them can be mainly due to that. The bare film that its change counts from lies on another cut of the crystal, so that change includes rearranging the film from one cut to the other. The bare film that its change counts from is only metastable, 0.40 J/m² over one that has left the phase, in r²SCAN+rVV10. It's so thin that its middle lacks one of the crystal's sorts of anion, so our marks don't show whether it keeps the crystal's polarisation, and no shift is given."}, {"member": "4 layers", "note": "It lies on another cut of the crystal than the one that breaks the fewest bonds, on which it ended higher or left its phase. Like films may lie on either cut, and a difference between them can be mainly due to that. The bare film that its change counts from lies on another cut of the crystal, so that change includes rearranging the film from one cut to the other. The bare film that its change counts from is only metastable, 0.32 J/m² over one that has left the phase, in r²SCAN+rVV10.", "r²SCAN+rVV10": 92.0}, {"member": "6 layers", "note": "It lies on another cut of the crystal than the one that breaks the fewest bonds, on which it ended higher or left its phase. Like films may lie on either cut, and a difference between them can be mainly due to that. The bare film that its change counts from lies on another cut of the crystal, so that change includes rearranging the film from one cut to the other. The bare film that its change counts from is only metastable, 0.37 J/m² over one that has left the phase, in r²SCAN+rVV10.", "r²SCAN+rVV10": 97.0}, {"member": "8 layers", "note": "It lies on another cut of the crystal than the one that breaks the fewest bonds, on which it ended higher or left its phase. Like films may lie on either cut, and a difference between them can be mainly due to that. The bare film that its change counts from lies on another cut of the crystal, so that change includes rearranging the film from one cut to the other. The bare film that its change counts from is only metastable, 0.12 J/m² over one that has left the phase, in r²SCAN+rVV10.", "r²SCAN+rVV10": 98.0}]}]}